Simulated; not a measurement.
{"step": "CCO* → C2* + O*", "covered_by": "CHC*, 4 in the cell, or 3.7 a nm²", "face": "Rh(211)", "about": "Part of a network of reactions for the thermal atomic layer deposition of Rh on itself. The slab was cut from the crystal at rev-vdW-DF2's lattice (a = 3.811 Å), and is 8.4 Å thick, with its lowest 50% of atoms held. It has (111) terraces three atoms wide, between (100) steps. In rev-vdW-DF2's tests of this slab with Cl, CO and an adatom, a finer k-mesh than the energies' moved an energy of adsorption by up to 0.02 eV (1.3%), a wider cell (where the site was the same) by 0.006 eV (0.4%), and more held layers by 0.03 eV (1.7%), where the percentages are of those energies' mean size. The clean slab has no moment in rev-vdW-DF2, but r²SCAN+rVV10 has a magnetic state that is 2 meV an atom lower, which isn't used.", "method": "Plane-wave PAW DFT in our DFT code. rev-vdW-DF2 made the structures and vibrations, from starts that learned potentials proposed, and r²SCAN+rVV10, optB88-vdW and RPBE are single points on those structures. optB88-vdW is close kin to rev-vdW-DF2, so their agreement shows little. RPBE has no dispersion, so it binds large fragments too weakly, to the slab and to each other. A star marks what is adsorbed. Energies are electronic, with no zero-point energy unless they say so. PET-MAD ran with D3 dispersion. The slab is Rh72, with its lowest 36 atoms held, in a cell of 1.07 nm² by 25 Å, with a dipole correction. Its k-mesh is 2×2 shifted for structures and 3×3 for energies, which are extrapolated from a Gaussian smearing of 0.2 eV. Each energy had a search for lower electronic states. rev-vdW-DF2's also tested for a magnet, and the other methods have spin only where it found one. In a bond or a structure the slab's atoms are marked (s) and the layer's (l), and z is from the slab's highest atom under the layer alone. Atoms count as bonded within 1.22 times the sum of their covalent radii plus 0.1 Å, and hollows of different stacking aren't told apart. Wavenumbers are with the slab held still, so by the reduced mass the stretch of a bond to one of its atoms is too low, by up to about half where that atom is much the lighter. The layer is held still too, so the stretch of a heavy atom's bond to one of its light atoms can be several times too low. The layer's copies are spectators, and whatever the equation names is added to them. Every structure has that same count, which stay whole on the slab but are arranged anew, and its energy is taken against the layer alone, as its own search arranged it, which needn't be the lowest way. What is added can squeeze the spectators into the rest of a small cell, which can cost more than on a wide face at this coverage. Only a metal atom that is added, bare or in a complex, may bond to spectators, and not if one of its ligands is their like. Any other bond to one counts as another species, and so as another step. Whether such a layer would form, or last at a process's temperature, isn't tested here. Each reactant and product is at its lowest found, in a cell of its own with the whole layer.", "the_layer_alone_in_rev-vdW-DF2": {"copies_by_their_bonds": {"C to 2 Rh; C to 3 Rh": 4}}, "search": "The learned potential PET-MAD began 18 scans and 40 guesses with the bonds half made, tried tops in 64 further arrangements of the spectators, and refined the lowest. DFT tried 2 of its lowest paths, and a lower one may exist. Moves between sites, of the spectators too, are taken to be faster than the step.", "known_errors": ["Against 15 barriers of small molecules on Ru, Rh, Ir and NiAl, derived from measurements (three are those of functionals that match molecular beams, one of them RPBE), the mean absolute error was 0.41 eV (46% of the mean size) in rev-vdW-DF2, 0.50 (55%) in r²SCAN+rVV10, 0.35 (39%) in optB88-vdW and 0.16 (18%) in RPBE. On average rev-vdW-DF2 put the 7 from the gas 0.56 eV (77%) too low, the 5 splittings on the surface 0.29 eV (31%) too low and the 3 recombinations 0.28 eV (22%) too high. In rev-vdW-DF2, 29 differences between them of over 0.2 eV (0.87 on average) were 58% off, and 86% had the right sign. So rev-vdW-DF2 missed our pass mark (0.2 eV and 25%, with differences under 50% off and 85% right in sign). RPBE met it. Trends between faces are barely tested. No measured case had a halogen, a precursor or a large ligand, or was on Mo or a silicide.", "No measured case had B, Si, P, a bare cluster or a C–C scission, and the error in an energy of formation grows with each atom.", "That check is of clean faces. Among spectators only two values were checked, water's binding among O on Ru and CO's barrier to burning among O on Rh (with 0.44 of a layer, against the measured 0.5), and the mean absolute error was 0.18 eV (20% of the mean size) in rev-vdW-DF2, 0.33 (37%) in r²SCAN+rVV10, 0.18 (21%) in optB88-vdW and 0.27 (30%) in RPBE. These are too few for a pass.", "A lower arrangement may exist. A fragment that is no step's reactant has seldom had such a start.", "Of 161 random states and tops on covered faces, a search twice as long from another seed found one lower by over 0.1 eV for 29 (18%), by 1.12 eV at most, and only a higher one for 25. It found one for 1 of the 2 that had none.", "In 14 random cases with no spin in the narrower cells, VASP's r²SCAN+rVV10 gave the saddles' heights over their two ends within 0.008 eV of this program's on average (1.0% of their mean size), and 0.04 eV at worst."], "outcome": "The top is a saddle that was converged on DFT's forces, with a negative curvature along its mode. DFT relaxations from its two sides gave the structures before and after it. Those could stop at 0.05 eV/Å, so either may be a shelf and no true minimum.", "top_above_the_reactants_eV": {"covered": {"rev-vdW-DF2": 2.64, "r²SCAN+rVV10": 2.68, "optB88-vdW": 2.64, "RPBE": 2.91, "range": "0.27 eV, 10% of their mean size (0.04 eV without RPBE)"}, "clean": {"rev-vdW-DF2": 1.83, "r²SCAN+rVV10": 1.85, "optB88-vdW": 1.81, "RPBE": 2.15}}, "top_above_the_products_eV": {"covered": {"rev-vdW-DF2": 1.5, "r²SCAN+rVV10": 1.58, "optB88-vdW": 1.42, "RPBE": 1.43, "range": "0.16 eV, 11% of their mean size (0.16 eV without RPBE)"}, "clean": {"rev-vdW-DF2": 1.77, "r²SCAN+rVV10": 1.87, "optB88-vdW": 1.73, "RPBE": 1.9}}, "reaction_energy_eV": {"covered": {"rev-vdW-DF2": 1.15, "r²SCAN+rVV10": 1.09, "optB88-vdW": 1.23, "RPBE": 1.47, "range": "0.38 eV, 31% of their mean size (0.14 eV without RPBE)", "signs": "agree"}, "clean": {"rev-vdW-DF2": 0.06, "r²SCAN+rVV10": -0.02, "optB88-vdW": 0.08, "RPBE": 0.25}}, "rise_of_the_top_from_the_clean_face_eV": {"rev-vdW-DF2": 1.21, "r²SCAN+rVV10": 1.32, "optB88-vdW": 1.15, "RPBE": 1.12, "range": "0.20 eV, 17% of their mean size (0.17 eV without RPBE)", "signs": "agree"}, "rates": {"about": "By transition-state theory, at kT/h over the highest in free energy of the top and the two sides, with no tunnelling, diffusion or count of equivalent paths. Where two fragments meet, a constant is per site, and is to be multiplied by both coverages. The adsorbate's atoms vibrate harmonically on a rigid slab, with imaginary modes and those under 50 cm⁻¹ raised to that, which understates the entropy of what is loosely bound. They leave out the layer's own vibrations and the entropy of its arrangements.", "°C": [200, 300, 400], "forward": {"rev-vdW-DF2_zero_point_change_to_the_top_eV": -0.06, "rev-vdW-DF2_prefactor_over_the_top_at_300_°C_per_s": "1.2e+12", "log10_rate_constant_per_s": {"rev-vdW-DF2": [-15.5, -10.7, -7.3], "r²SCAN+rVV10": [-15.8, -11.0, -7.5], "optB88-vdW": [-15.5, -10.7, -7.3], "RPBE": [-18.3, -13.0, -9.3], "range": [2.8, 2.3, 2.0], "range_without_RPBE": [0.3, 0.3, 0.2]}}, "backward": {"rev-vdW-DF2_zero_point_change_to_the_top_eV": -0.02, "rev-vdW-DF2_prefactor_over_the_top_at_300_°C_per_s": "6.0e+12", "log10_rate_constant_per_s": {"rev-vdW-DF2": [-3.0, -0.3, 1.7], "r²SCAN+rVV10": [-3.9, -1.0, 1.1], "optB88-vdW": [-2.2, 0.5, 2.3], "RPBE": [-2.4, 0.3, 2.2], "range": [1.7, 1.5, 1.2], "range_without_RPBE": [1.7, 1.5, 1.2]}}}, "in_rev-vdW-DF2": {"apart": {"CCO*": "C to 3 Rh; C to 1 Rh", "C2*": "C to 3 Rh (×2)", "O*": "O to 3 Rh"}, "along_the_path": {"before": {"eV_against_the_top_on_the_structures_mesh": -1.57, "parting_C2–O3_Å": 1.2, "bonded": "C to 3 Rh; C to 1 Rh"}, "top": {"eV_against_the_top_on_the_structures_mesh": 0.0, "parting_C2–O3_Å": 2.13, "bonded": "C to 3 Rh; C to 2 Rh; O to 2 Rh"}, "after": {"eV_against_the_top_on_the_structures_mesh": -0.16, "parting_C2–O3_Å": 2.88, "bonded": "C to 3 Rh; C to 2 Rh; O to 2 Rh"}}, "at_the_top": {"bonds_to_the_slab_Å": {"C1–Rh(s)": [1.98, 2.01, 2.13], "C2–Rh(s)": [1.94, 2.05], "O3–Rh(s)": [1.94, 1.98]}, "own_bonds_Å": {"C1–C2": 1.38}, "bader_charge_e": -1.18, "bader_charges_e": {"C1": -0.3, "C2": -0.18, "O3": -0.7}, "work_function_eV": {"the_layer_alone": 4.57, "with_it": 4.61}, "wavenumbers_cm-1": "316i 253 376 404 440 444 497 554 1249", "to_the_nearest_spectators_Å": ["C2–C(l) 3.07", "O3–C(l) 4.13", "C1–C(l) 4.14"], "structure_Å": "C1 0.00 0.00 0.14; C2 -1.03 -0.89 0.31; O3 -2.77 0.33 0.36; Rh(s) -0.60 -0.91 -1.70; Rh(s) -0.24 1.72 -0.82; Rh(s) 1.80 -0.07 -0.75; Rh(s) -1.92 -2.59 0.03; Rh(s) -2.66 0.85 -1.55; Rh(s) -4.09 -0.99 -0.16; C(l) -0.98 -3.65 1.66; C(l) -6.23 2.54 0.81; C(l) 2.65 -3.17 -0.12"}}, "run_times": ["a search for a fragment's layers with the learned potential PET-MAD (126 atoms): 5,119 s on 16 vCPUs (AMD EPYC).", "anneals by molecular dynamics, and relaxations with a learned potential, and not DFT (84 atoms): 126 s on one shared H100.", "relaxations with a learned potential, and not DFT (84 atoms): 1 s on one shared H100.", "rev-vdW-DF2 relaxation of a slab in our DFT code, 5 runs (84 atoms): 96 to 167 s each on 16 vCPUs (AMD EPYC, Intel Xeon).", "rev-vdW-DF2 single point on a slab in our DFT code, with a search for lower electronic states, 4 runs (84 to 87 atoms): 45 to 452 s each on 16 vCPUs (AMD EPYC).", "a search for a fragment's poses with the learned potential PET-MAD (75 atoms): 156 s on 16 vCPUs (AMD EPYC).", "a search for a step's saddles with the learned potential PET-MAD, 2 runs (75 to 87 atoms): 545 to 840 s each on 16 vCPUs (AMD EPYC).", "a search for a fragment's poses among spectators with the learned potential PET-MAD (87 atoms): 266 s on 16 vCPUs (Intel Xeon).", "rev-vdW-DF2 search for a saddle and its ends in our DFT code, with the learned potential PET-MAD choosing the steps (87 atoms): 877 s on 16 vCPUs (AMD EPYC).", "r²SCAN+rVV10 single point on a slab in our DFT code, with a search for lower electronic states, 2 runs (84 to 87 atoms): 261 to 376 s each on 16 vCPUs (AMD EPYC, Intel Xeon).", "optB88-vdW single point on a slab in our DFT code, with a search for lower electronic states, 2 runs (84 to 87 atoms): 56 to 132 s each on 16 vCPUs (AMD EPYC, Intel Xeon).", "RPBE single point on a slab in our DFT code, with a search for lower electronic states, 2 runs (84 to 87 atoms): 55 to 58 s each on 16 vCPUs (AMD EPYC, Intel Xeon).", "rev-vdW-DF2 force constants of an adsorbate by finite differences in our DFT code (87 atoms): 314 s on 16 vCPUs (AMD EPYC)."]}